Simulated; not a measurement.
{"material": "Pm-3m NbRh₃(100) on Pmmn TaNi₃(010)", "family": "joints between two conductors", "design": {"substrate": "TaNi3", "film": "NbRh3", "fit": 1}, "method": "One abrupt interface between two stoichiometric slabs in vacuum, at 0 K, with the film strained to the substrate. Each crystal was relaxed beforehand in r²SCAN+rVV10 in VASP. The learned potential PET-MAD ranked its faces and endings, and with D3 chose the arrangement, and but for a ferromagnet set the film's thinning and inner displacements and each slab's far face, which DFT holds as they are. r²SCAN+rVV10 in our DFT code (PAW, 480 eV, dipole correction) relaxed up to 6 Å on each side of the interface, and the same atoms of each slab alone, for up to three pairs of endings. The values are those of the pair with the highest work of separation less what its two cuts cost in the potential.", "check_against_measurements": {"summary": "The works were compared with published values for 30 pairs. The 6 pairs of solid elements, whose values rest on estimated surface energies, were 0.27 J/m² off (root mean square), but the 24 of a metal on a carbide, nitride or boride, mostly measured as liquid drops and then raised by 28% (the median by which the solid metals' calculated surface energies exceed their liquids' measured surface tensions), were 1.3 J/m² too high on average, and their differences hardly beat predicting none (1.15 against 1.26 J/m²). The work functions of 41 faces, nearly all of elements, were 0.31 eV off, and 0.11 eV too low on average. Works between other compounds, and the distance, are unchecked. About a fifth of the library was added after this comparison: most of its magnets, ordered alloys and semimetals, every crystal of over 24 atoms, and those with Pr, Nd or a noble gas.", "properties": {"work of separation": {"bar": "missed, with an error in a change of 1.18 J/m², against a bar of 0.45 and 1.44 for predicting no change", "least_change_taken_as_resolved": "1.45 J/m²"}, "contact potential": {"bar": "missed, with an error in a change of 0.41 eV, against a bar of 0.30 and 0.82 for predicting no change", "least_change_taken_as_resolved": "0.45 eV"}}}, "known_limit": "Where a line on other endings gives only their values, their warnings weren't printed. Such an ending may have a field, charge in its bands, next to no gap or rearranged atoms, as about half of those in a test of junctions did.", "warnings": ["Nothing tests whether the two crystals would react, or whether this interface could be grown. Other faces, endings or oxygen contents can give very different values."], "substrate": {"formula": "TaNi3", "space_group": "Pmmn", "lattice_lengths_A": [4.198, 5.043, 4.493], "face": "(010)", "cells_in_the_ending": 1, "outer_planes_before_relaxing": "Ni₂, TaNi at 1.3 Å, Ni₂ at 2.5 Å", "bare_work_function_eV": 4.77}, "film": {"formula": "NbRh3", "space_group": "Pm-3m", "lattice_lengths_A": [3.86, 3.86, 3.86], "face": "(100)", "cells_in_the_ending": 1, "outer_planes_before_relaxing": "NbRh, Rh₂ at 1.9 Å", "bare_work_function_eV": 4.89}, "fit": "5 cells of NbRh₃(100) on 4 of TaNi₃(010), with [02-1] along [100], in 75.5 Å² and 140 atoms; the film is strained by +4.1% and −2.7% in the plane and −0.4% along its normal", "values": {"work_of_separation_J_per_m2": 4.9, "shortest_distance_across_A": 2.3, "contact_potential_eV": 0.12}, "standard_errors": {"work_of_separation_J_per_m2": 0.1, "contact_potential_eV": 0.15, "shortest_distance_across_A": 0.05}, "definitions": {"work_of_separation_J_per_m2": "The energy to part the interface into two relaxed slabs, with the film still strained.", "shortest_distance_across_A": "The shortest distance between an atom of the substrate and one of the film.", "contact_potential_eV": "The film's work function less the substrate's, on the bare faces that join.", "standard_errors": "Rough allowances for tied endings, a field in a slab or charge in r²SCAN's bands. They aren't statistical, and leave out the method's own error."}, "search": ["the learned potential PET-MAD, with D3's dispersion, relaxed 48 placings of 6 pairs of endings, and has a work of separation of 5.12 J/m² for this one", "TaNi₃ ends, before relaxing and in one cell of its face, in Ni₂, TaNi at 1.3 Å, Ni₂ at 2.5 Å", "NbRh₃ ends, before relaxing and in one cell of its face, in NbRh, Rh₂ at 1.9 Å"], "other_endings": ["in the same DFT with TaNi₃ ending in Ni, TaNi at 1.3 Å, Ni₂ at 2.5 Å, which ranks 0.03 J/m² behind: contact potential +0.42 eV and work of separation 5.11 J/m²", "in the same DFT with TaNi₃ ending in Ni, TaNi at 1.3 Å, Ni₂ at 2.5 Å and NbRh₃ ending in Rh₂, NbRh at 1.9 Å, which ranks 0.34 J/m² behind: contact potential +0.21 eV and work of separation 4.80 J/m²", "another pair of endings ties with the first, in this ranking or in the potential's alone, so its values could have come first"], "bonding": "shortest distance across 2.30 Å (Rh–Ni, the film's atom first); contacts within 1.17 times their covalent radii and 0.7 Å of both atoms' shortest: Rh–Ni 17.2 per nm² at 2.30–3.08 Å, Nb–Ni 15.9 per nm² at 2.33–3.20 Å, Rh–Ta 2.7 per nm² at 3.00–3.14 Å", "structure": {"cell_A": [[8.397, 0.0, 0.0], [0.0, 8.986, 0.0], [0.0, 0.0, 35.84]], "symbols": "Ta Ni Ni Ni Ta Ni Ni Ni Ta Ni Ni Ni Ta Ni Ni Ni Ta Ni Ni Ni Ta Ni Ni Ni Ta Ni Ni Ni Ta Ni Ni Ni Ta Ni Ni Ni Ta Ni Ni Ni Ta Ni Ni Ni Ta Ni Ni Ni Ta Ni Ni Ni Ta Ni Ni Ni Ta Ni Ni Ni Ta Ni Ni Ni Ta Ni Ni Ni Ta Ni Ni Ni Ta Ni Ni Ni Ta Ni Ni Ni Rh Rh Nb Rh Rh Rh Nb Rh Rh Rh Nb Rh Rh Rh Nb Rh Rh Rh Nb Rh Rh Rh Nb Rh Rh Rh Nb Rh Rh Rh Nb Rh Rh Rh Nb Rh Rh Rh Nb Rh Rh Rh Nb Rh Rh Rh Nb Rh Rh Rh Nb Rh Rh Rh Nb Rh Rh Rh Nb Rh", "substrate_atoms": 80, "positions_from_the_learned_potential_A": [[2.1, 3.85, 6.78], [8.39, 0.77, 6.67], [2.1, 1.55, 7.86], [8.4, 2.94, 7.86], [8.39, 0.68, 9.12], [2.1, 3.68, 9.15], [8.4, 2.96, 10.41], [2.1, 1.54, 10.43], [2.1, 3.82, 11.68], [0.0, 0.81, 11.68], [2.1, 1.53, 12.93], [0.0, 2.95, 12.93], [0.0, 0.68, 14.22], [2.1, 3.67, 14.18], [0.01, 2.95, 15.44], [2.11, 1.52, 15.44], [2.16, 3.85, 16.69], [0.01, 0.77, 16.77], [1.85, 1.77, 17.84], [8.29, 3.21, 17.86], [2.1, 8.34, 6.78], [8.39, 5.26, 6.67], [2.1, 6.04, 7.86], [8.4, 7.43, 7.86], [8.39, 5.17, 9.12], [2.1, 8.18, 9.15], [8.4, 7.45, 10.41], [2.1, 6.03, 10.43], [2.1, 8.31, 11.68], [0.0, 5.31, 11.68], [2.1, 6.04, 12.93], [0.0, 7.46, 12.94], [0.01, 5.17, 14.2], [2.09, 8.18, 14.22], [8.39, 7.44, 15.44], [2.11, 6.05, 15.46], [2.03, 8.32, 16.82], [0.0, 5.25, 16.7], [2.3, 5.95, 17.9], [0.07, 7.16, 17.9], [6.3, 3.85, 6.78], [4.2, 0.77, 6.67], [6.3, 1.55, 7.86], [4.2, 2.94, 7.86], [4.19, 0.68, 9.12], [6.29, 3.68, 9.15], [4.2, 2.96, 10.41], [6.3, 1.54, 10.43], [6.3, 3.82, 11.68], [4.2, 0.81, 11.68], [6.3, 1.53, 12.93], [4.2, 2.96, 12.92], [4.2, 0.67, 14.22], [6.3, 3.68, 14.18], [4.21, 2.94, 15.38], [6.3, 1.55, 15.47], [6.27, 3.84, 16.67], [4.16, 0.77, 16.79], [6.54, 1.52, 17.93], [4.36, 2.76, 17.82], [6.3, 8.34, 6.78], [4.2, 5.26, 6.67], [6.3, 6.04, 7.86], [4.2, 7.43, 7.86], [4.19, 5.17, 9.12], [6.29, 8.18, 9.15], [4.2, 7.45, 10.41], [6.3, 6.03, 10.43], [6.3, 8.31, 11.68], [4.2, 5.31, 11.68], [6.3, 6.03, 12.91], [4.2, 7.45, 12.94], [4.19, 5.17, 14.2], [6.3, 8.18, 14.2], [4.18, 7.45, 15.44], [6.29, 6.04, 15.37], [6.29, 8.33, 16.73], [4.23, 5.3, 16.76], [6.18, 6.18, 17.75], [4.11, 7.61, 17.85], [1.86, 2.89, 29.17], [7.74, 3.79, 29.15], [1.02, 4.69, 27.42], [0.18, 1.99, 27.37], [1.86, 2.89, 25.45], [7.74, 3.79, 25.44], [1.02, 4.7, 23.58], [0.19, 1.99, 23.55], [1.86, 2.89, 21.61], [7.76, 3.77, 21.65], [0.95, 4.75, 19.64], [0.2, 1.91, 19.8], [3.54, 8.28, 29.17], [1.02, 0.19, 29.15], [2.7, 1.1, 27.42], [1.86, 7.38, 27.37], [3.54, 8.29, 25.45], [1.02, 0.2, 25.44], [2.7, 1.11, 23.58], [1.87, 7.38, 23.56], [3.57, 8.25, 21.64], [1.04, 0.2, 21.67], [2.81, 0.97, 19.79], [1.88, 7.53, 19.71], [6.9, 1.09, 29.17], [4.38, 1.99, 29.15], [6.06, 2.9, 27.42], [5.22, 0.2, 27.37], [6.9, 1.1, 25.45], [4.38, 1.99, 25.44], [6.06, 2.89, 23.59], [5.22, 0.2, 23.54], [6.87, 1.11, 21.64], [4.38, 2.0, 21.59], [6.05, 2.99, 19.79], [5.23, 0.14, 19.6], [0.18, 6.49, 29.17], [6.06, 7.38, 29.15], [7.74, 8.29, 27.42], [6.9, 5.59, 27.37], [0.18, 6.49, 25.45], [6.06, 7.39, 25.44], [7.74, 8.28, 23.58], [6.9, 5.59, 23.53], [0.2, 6.54, 21.62], [6.07, 7.4, 21.6], [7.72, 8.45, 19.73], [6.95, 5.56, 19.83], [5.22, 4.69, 29.17], [2.7, 5.59, 29.15], [4.38, 6.49, 27.42], [3.54, 3.79, 27.37], [5.22, 4.69, 25.45], [2.7, 5.59, 25.44], [4.38, 6.49, 23.58], [3.53, 3.78, 23.54], [5.2, 4.66, 21.64], [2.66, 5.59, 21.65], [4.37, 6.33, 19.81], [3.35, 3.88, 19.65]], "relaxed_positions_A": [[2.1, 3.85, 6.78], [8.39, 0.77, 6.67], [2.1, 1.55, 7.86], [8.4, 2.94, 7.86], [8.39, 0.68, 9.12], [2.1, 3.68, 9.15], [8.4, 2.96, 10.41], [2.1, 1.54, 10.43], [2.1, 3.82, 11.68], [0.0, 0.81, 11.68], [2.1, 1.53, 12.94], [-0.0, 2.96, 12.94], [-0.0, 0.69, 14.23], [2.1, 3.68, 14.19], [0.0, 2.96, 15.45], [2.1, 1.54, 15.44], [2.16, 3.84, 16.69], [0.02, 0.8, 16.79], [1.88, 1.77, 17.87], [8.31, 3.25, 17.91], [2.1, 8.34, 6.78], [8.39, 5.26, 6.67], [2.1, 6.04, 7.86], [8.4, 7.43, 7.86], [8.39, 5.17, 9.12], [2.1, 8.18, 9.15], [8.4, 7.45, 10.41], [2.1, 6.03, 10.43], [2.1, 8.31, 11.68], [0.0, 5.31, 11.68], [2.1, 6.04, 12.94], [0.0, 7.47, 12.94], [0.0, 5.18, 14.22], [2.09, 8.18, 14.22], [8.39, 7.46, 15.44], [2.1, 6.05, 15.45], [2.03, 8.32, 16.82], [0.01, 5.27, 16.7], [2.3, 5.94, 17.91], [0.06, 7.17, 17.9], [6.3, 3.85, 6.78], [4.2, 0.77, 6.67], [6.3, 1.55, 7.86], [4.2, 2.94, 7.86], [4.19, 0.68, 9.12], [6.29, 3.68, 9.15], [4.2, 2.96, 10.41], [6.3, 1.54, 10.43], [6.3, 3.82, 11.68], [4.2, 0.81, 11.68], [6.29, 1.54, 12.94], [4.2, 2.97, 12.92], [4.19, 0.68, 14.24], [6.3, 3.7, 14.19], [4.21, 2.96, 15.38], [6.29, 1.57, 15.46], [6.29, 3.88, 16.71], [4.14, 0.79, 16.79], [6.56, 1.54, 17.94], [4.38, 2.77, 17.81], [6.3, 8.34, 6.78], [4.2, 5.26, 6.67], [6.3, 6.04, 7.86], [4.2, 7.43, 7.86], [4.19, 5.17, 9.12], [6.29, 8.18, 9.15], [4.2, 7.45, 10.41], [6.3, 6.03, 10.43], [6.3, 8.31, 11.68], [4.2, 5.31, 11.68], [6.3, 6.04, 12.92], [4.19, 7.46, 12.94], [4.19, 5.18, 14.2], [6.3, 8.2, 14.19], [4.17, 7.46, 15.46], [6.27, 6.06, 15.39], [6.28, 8.37, 16.71], [4.23, 5.31, 16.77], [6.15, 6.25, 17.77], [4.08, 7.64, 17.9], [1.86, 2.86, 29.19], [7.74, 3.75, 29.17], [1.02, 4.66, 27.44], [0.18, 1.96, 27.39], [1.86, 2.86, 25.47], [7.74, 3.76, 25.46], [1.02, 4.66, 23.59], [0.19, 1.96, 23.57], [1.86, 2.85, 21.61], [7.76, 3.75, 21.69], [0.99, 4.71, 19.69], [0.17, 1.87, 19.78], [3.54, 8.25, 29.19], [1.02, 0.16, 29.17], [2.7, 1.06, 27.44], [1.86, 7.35, 27.39], [3.54, 8.25, 25.47], [1.02, 0.16, 25.46], [2.71, 1.08, 23.58], [1.86, 7.35, 23.58], [3.57, 8.21, 21.64], [1.04, 0.16, 21.69], [2.8, 0.94, 19.84], [1.89, 7.5, 19.71], [6.9, 1.06, 29.19], [4.38, 1.96, 29.17], [6.06, 2.86, 27.44], [5.22, 0.16, 27.39], [6.9, 1.06, 25.47], [4.38, 1.96, 25.46], [6.07, 2.85, 23.59], [5.22, 0.16, 23.56], [6.88, 1.07, 21.64], [4.38, 1.97, 21.61], [6.06, 2.95, 19.83], [5.24, 0.14, 19.59], [0.18, 6.45, 29.19], [6.06, 7.35, 29.17], [7.74, 8.25, 27.44], [6.9, 5.55, 27.39], [0.18, 6.45, 25.47], [6.06, 7.35, 25.46], [7.73, 8.24, 23.58], [6.9, 5.57, 23.55], [0.2, 6.51, 21.61], [6.08, 7.36, 21.58], [7.73, 8.4, 19.76], [6.97, 5.48, 19.77], [5.22, 4.65, 29.19], [2.7, 5.55, 29.17], [4.38, 6.45, 27.44], [3.54, 3.75, 27.39], [5.22, 4.66, 25.47], [2.7, 5.55, 25.46], [4.38, 6.46, 23.58], [3.53, 3.75, 23.56], [5.21, 4.63, 21.65], [2.67, 5.56, 21.67], [4.35, 6.28, 19.8], [3.37, 3.82, 19.65]], "largest_force_eV_per_A": 0.026}, "run_times": ["structure search with the learned potential PET-MAD and D3 (140 atoms): 293 s on 16 vCPUs (AMD EPYC).", "r²SCAN+rVV10 relaxation of a slab in our DFT code, 7 runs (60 to 140 atoms): 55 to 407 s each on 16 vCPUs (AMD EPYC, Intel Xeon).", "r²SCAN+rVV10 single point of a slab in our DFT code, 7 runs (60 to 140 atoms): 38 to 512 s each on 16 vCPUs (AMD EPYC, Intel Xeon)."]}